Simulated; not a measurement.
{"property": "binding energies and charge levels of a defect pair", "host": "β-Si₃N₄", "formula": "Si3N4", "space_group": "P6_3/m", "defect": "a vacancy of Si next to an interstitial O", "symbol": "v_Si–O_i", "method": "The defects' values and the gaps are calculated by DFT, and not measured. The main ones are the hybrid HSE06's, with PBE0's and r²SCAN's beside them where those were obtained. The program is the DFT code (and for some runs version 0.2.0), a plane-wave PAW code, at 420 eV, with one mean-value k-point in each supercell. In every functional the cell is held at r²SCAN's lattice, and the host's sites and the distances between them are r²SCAN's. At each charge r²SCAN relaxed many starts in the small cell (sites, bonds made or broken, spins and random moves), and the best of those in the main cell. HSE06 then relaxed the best few at the charges that might be stable, with further starts where a carrier might settle on one atom. PBE0, whose gap is wider, relaxed HSE06's lowest states again. Charged cells have Kumagai and Oba's correction (Phys. Rev. B 89, 195205), by our own code, with the static permittivity. Band edges are the perfect crystal's in the same functional, a hybrid's from a coarse mesh plus r²SCAN's change to a fine one, and they aren't shifted to the measured gap. As a check of the size, r²SCAN's lowest structures were relaxed again in the large cell. There is no spin–orbit coupling, dispersion term or vibrational energy. Each run's spin is collinear and fixed. Open shells with no net spin were tried only on dangling bonds in a covalent crystal, or where some moments had turned over by themselves. Holes on separate anions were mostly tried only with parallel spins, so their net spin is undecided.", "known_error": "Against 60 measured levels of pairs, most of them in Si and none a deep one in an oxide, this method's HSE06 missed by 0.09 eV on average and by at most 0.42, so close levels or spins may be in the wrong order, and 14 of the 60 came out metastable or at or beyond a band's edge. Against 18 measured binding energies HSE06 missed by 0.21 eV on average and by at most 0.74, nearly always binding too strongly. Other functionals' values weren't checked against measurements. Levels in wide-gap oxides and nitrides are probably less sure, since they move with the share of exact exchange. The large cell moved about 95% of r²SCAN's levels and bindings by 0.09 eV or less, though it tends to move a layered host's further. Searching 61 defects again, with three times the random moves, found a lower state in HSE06 for 5 of them, by 0.2 to 0.5 eV, and at 7 of 183 stable charges.", "definitions": "The two parts are nearest neighbours of their kinds of site, and an interstitial lies beside its partner or on an atom beside it. A binding energy is the separate parts' energy less the pair's, so it's positive where they attract. At a fixed charge the parts share it in the cheapest way that their counted states allow, which may leave a hole (h⁺) or an electron (e⁻) to the crystal. At a given Fermi level each has its own stable charge, and electrons come and go at that level. A neutral defect is the lowest of its neutral state and its charged ones with their carriers given to the crystal, at the band's edge or self-trapped. Each charge has the lowest sites, shape and spin that were found for it, so a level may join states on unlike sites. Levels are thermodynamic. Stable charges, structures and unlabelled values are HSE06's. A level at or just beyond an edge is of a localised state, and may lie inside the real gap, above all where HSE06's is too narrow. Another functional's values are for the same charges, from its own valence band, and may lie outside its own gap. They're left out where no such state was obtained in it, or its lowest isn't counted. A state isn't counted if a carrier has over 30% of its weight spread on the far half of the atoms, so shallow, hydrogen-like levels are missing, and such a donor or acceptor shows as charged across the gap. Nor is one in which the host breaks down at an extreme charge, by joining its anions with more holes than the parts bring or by further atoms leaving their sites, though most that have a milder charge's shape do count, as do most pairs with v_O at +2. Such states weren't searched in full. A state's energy is its cell's less the perfect cell's, with its electrons exchanged at the valence band's top and no reservoir for its atoms. Its nearest atoms are in Å from its middle. An atom's moment is the spin in its share of the cell, which can be a neighbour's dangling bond's. A small v is a vacancy.", "notes_with_values_in_HSE06_unless_they_name_another_method": ["Some of these results are doubtful; see the notes after them."], "band_gap_eV": {"HSE06": 5.78, "PBE0": 6.54, "r2SCAN": 4.99}, "binding_energies": {"at_fixed_charge": [{"reaction": "v_Si(0) + O_i(+1) + 2 h⁺ → v_Si–O_i(+3)", "doubt": "Undecided, since in HSE06 it would move by -2.3 eV with the rearranged states that aren't counted.", "binding_eV": {"HSE06": 4.51}}, {"reaction": "v_Si(0) + O_i(+1) + h⁺ → v_Si–O_i(+2)", "doubt": "Undecided, since in HSE06 it would move by -2.2 eV with the rearranged states that aren't counted.", "binding_eV": {"HSE06": 4.33}}, {"reaction": "v_Si(0) + O_i(0) → v_Si–O_i(0)", "binding_eV": {"HSE06": 2.57, "PBE0": 2.57, "r2SCAN": 2.47, "r2SCAN_in_the_large_cell": 2.45}}, {"reaction": "v_Si(-1) + O_i(0) → v_Si–O_i(-1)", "binding_eV": {"HSE06": 2.36, "PBE0": 2.36, "r2SCAN": 2.21, "r2SCAN_in_the_large_cell": 2.09}}, {"reaction": "v_Si(-2) + O_i(0) → v_Si–O_i(-2)", "binding_eV": {"HSE06": 1.58, "PBE0": 1.59}}, {"reaction": "v_Si(-2) + O_i(-1) → v_Si–O_i(-3)", "binding_eV": {"HSE06": 1.05, "PBE0": 1.06, "r2SCAN": 1.08, "r2SCAN_in_the_large_cell": 0.95}}, {"reaction": "v_Si(-2) + O_i(-2) → v_Si–O_i(-4)", "binding_eV": {"HSE06": 0.04, "PBE0": 0.04, "r2SCAN": 0.06, "r2SCAN_in_the_large_cell": -0.03}}, {"reaction": "v_Si(-3) + O_i(-2) → v_Si–O_i(-5)", "binding_eV": {"HSE06": -1.02, "PBE0": -1.02, "r2SCAN": -1.01, "r2SCAN_in_the_large_cell": -0.96}}, {"reaction": "v_Si(-4) + O_i(-2) → v_Si–O_i(-6)", "binding_eV": {"HSE06": -1.89, "PBE0": -1.89, "r2SCAN": -1.86, "r2SCAN_in_the_large_cell": -1.65}}], "by_fermi_level_in_HSE06": [{"fermi_level": "the valence band's top", "reaction": "v_Si(0) + O_i(+1) → v_Si–O_i(+3) + 2 e⁻", "doubt": "Undecided, since in HSE06 it would move by -2.3 eV with the rearranged states that aren't counted.", "binding_eV": {"HSE06": 4.51}}, {"fermi_level": "mid-gap", "reaction": "v_Si(-2) + O_i(-2) → v_Si–O_i(-2) + 2 e⁻", "binding_eV": {"HSE06": 0.76}}, {"fermi_level": "the conduction band's bottom", "reaction": "v_Si(-4) + O_i(-2) → v_Si–O_i(-6)", "binding_eV": {"HSE06": -1.89}}], "between_neutral_defects_in_HSE06": {"binding_eV": {"HSE06": 2.57}, "with_their_carriers_in_the_crystal": []}}, "stable_charges_in_HSE06": [3, 2, 0, -1, -2, -3, -4, -5, -6], "charge_transition_levels": [{"transition": "(+3/+2)", "above_valence_band_eV": {"HSE06": 0.18, "PBE0": 0.56, "r2SCAN": -0.43, "r2SCAN_in_the_large_cell": -0.44}, "below_conduction_band_in_HSE06_eV": 5.59}, {"transition": "(+2/0)", "above_valence_band_eV": {"HSE06": 0.92, "PBE0": 1.3, "r2SCAN": 0.12, "r2SCAN_in_the_large_cell": 0.11}, "below_conduction_band_in_HSE06_eV": 4.86}, {"transition": "(0/-1)", "above_valence_band_eV": {"HSE06": 1.43, "PBE0": 1.81, "r2SCAN": 0.91, "r2SCAN_in_the_large_cell": 1.01}, "below_conduction_band_in_HSE06_eV": 4.35}, {"transition": "(-1/-2)", "above_valence_band_eV": {"HSE06": 2.47, "PBE0": 2.85}, "below_conduction_band_in_HSE06_eV": 3.31}, {"transition": "(-2/-3)", "above_valence_band_eV": {"HSE06": 3.07, "PBE0": 3.45}, "below_conduction_band_in_HSE06_eV": 2.71}, {"transition": "(-3/-4)", "above_valence_band_eV": {"HSE06": 3.42, "PBE0": 3.81, "r2SCAN": 2.84, "r2SCAN_in_the_large_cell": 2.77}, "below_conduction_band_in_HSE06_eV": 2.35}, {"transition": "(-4/-5)", "above_valence_band_eV": {"HSE06": 4.12, "PBE0": 4.5, "r2SCAN": 3.19, "r2SCAN_in_the_large_cell": 3.18}, "below_conduction_band_in_HSE06_eV": 1.66}, {"transition": "(-5/-6)", "above_valence_band_eV": {"HSE06": 4.25, "PBE0": 4.64, "r2SCAN": 3.69, "r2SCAN_in_the_large_cell": 3.6}, "below_conduction_band_in_HSE06_eV": 1.52}], "levels_of_metastable_charges_between": [{"transition": "(+2/+1)", "above_valence_band_eV": {"HSE06": 1.6, "r2SCAN": 0.31}, "below_conduction_band_in_HSE06_eV": 4.18}, {"transition": "(+1/0)", "above_valence_band_eV": {"HSE06": 0.23, "r2SCAN": -0.07}, "below_conduction_band_in_HSE06_eV": 5.54}], "parts_alone": {"v_Si": {"stable_charges_in_HSE06": [0, -1, -2, -3, -4], "charge_transition_levels": [{"transition": "(0/-1)", "above_valence_band_eV": {"HSE06": 1.21, "PBE0": 1.6, "r2SCAN": 0.64, "r2SCAN_in_the_large_cell": 0.64}, "below_conduction_band_in_HSE06_eV": 4.56}, {"transition": "(-1/-2)", "above_valence_band_eV": {"HSE06": 1.69, "PBE0": 2.08, "r2SCAN": 1.14, "r2SCAN_in_the_large_cell": 1.18}, "below_conduction_band_in_HSE06_eV": 4.08}, {"transition": "(-2/-3)", "above_valence_band_eV": {"HSE06": 3.06, "PBE0": 3.43, "r2SCAN": 2.12, "r2SCAN_in_the_large_cell": 2.25}, "below_conduction_band_in_HSE06_eV": 2.72}, {"transition": "(-3/-4)", "above_valence_band_eV": {"HSE06": 3.39, "PBE0": 3.77, "r2SCAN": 2.85, "r2SCAN_in_the_large_cell": 2.91}, "below_conduction_band_in_HSE06_eV": 2.39}]}, "O_i": {"stable_charges_in_HSE06": [1, 0, -2], "charge_transition_levels": [{"transition": "(+1/0)", "above_valence_band_eV": {"HSE06": 0.08, "PBE0": 0.46, "r2SCAN": -0.55, "r2SCAN_in_the_large_cell": -0.53}, "below_conduction_band_in_HSE06_eV": 5.7}, {"transition": "(0/-2)", "above_valence_band_eV": {"HSE06": 2.48, "PBE0": 2.86, "r2SCAN": 1.78, "r2SCAN_in_the_large_cell": 1.76}, "below_conduction_band_in_HSE06_eV": 3.3}], "levels_of_metastable_charges_between": [{"transition": "(0/-1)", "above_valence_band_eV": {"HSE06": 2.54, "PBE0": 2.92, "r2SCAN": 1.73, "r2SCAN_in_the_large_cell": 1.73}, "below_conduction_band_in_HSE06_eV": 3.24}, {"transition": "(-1/-2)", "above_valence_band_eV": {"HSE06": 2.41, "PBE0": 2.8, "r2SCAN": 1.82, "r2SCAN_in_the_large_cell": 1.79}, "below_conduction_band_in_HSE06_eV": 3.36}]}}, "states": [{"method": "HSE06", "charge": 3, "stable_for_fermi_levels_eV": [0.0, 0.18], "net_spin_μB": 1, "structure": "One N lies 0.75 Å from a 4-fold site of Si, with 2 N at 1.35 to 1.36 Å and 1 O at 1.37 Å. One O lies 0.77 Å from a 4-fold site of Si, with 2 N at 1.37 to 1.41 Å. A 3-fold site of N is empty, 2.39 Å from the N and 1.81 Å from the O. Those two atoms are 1.37 Å apart. Its largest moments, in μB, are 0.46 on N, 0.24 on N and 0.11 on N.", "energy_eV": {"HSE06": 80.478}, "of_which_Kumagai_Oba_correction_eV": 1.644, "nearest_atoms": ["N 0.20 -1.06 -0.41", "O -0.47 -0.25 0.47", "N 1.53 -1.15 -0.21", "N -0.50 -1.18 -1.56", "N -0.82 -1.01 1.61", "Si 2.47 2.28 -0.06", "Si -1.69 2.75 -0.06"], "next_state_found": {"method": "HSE06", "higher_by_eV": {"HSE06": 0.44}, "net_spin_μB": 1, "structure": "One N lies between the sites, with 1 O at 1.35 Å and 2 N at 1.36 to 1.37 Å. One O lies between the sites, with 2 N at 1.35 to 1.44 Å. A 4-fold site of Si is empty, 1.19 Å from the N and 1.77 Å from the O. A 3-fold site of N is empty, 2.83 Å from the N and 3.39 Å from the O. The two empty sites are 1.73 Å apart. Those two atoms are 1.35 Å apart. Its largest moments, in μB, are 0.44 on N, 0.25 on N and 0.17 on N."}}, {"method": "HSE06", "charge": 2, "stable_for_fermi_levels_eV": [0.18, 0.92], "net_spin_μB": 0, "structure": "One N lies 0.96 Å from a 4-fold site of Si, with 1 O at 1.42 Å and 2 N at 1.43 to 1.45 Å. One O lies 0.71 Å from a 4-fold site of Si, with 2 N at 1.40 to 1.42 Å. A 3-fold site of N is empty, 2.66 Å from the N and 1.79 Å from the O. Those two atoms are 1.42 Å apart.", "energy_eV": {"HSE06": 80.662}, "of_which_Kumagai_Oba_correction_eV": 0.705, "nearest_atoms": ["N 0.16 -1.24 -0.32", "O -0.42 -0.17 0.42", "N -0.92 -0.77 1.58", "N -0.50 -1.15 -1.58", "N 1.59 -0.99 -0.25", "Si 2.44 2.36 -0.10", "Si -1.67 2.82 -0.09"], "next_state_found": {"method": "HSE06", "higher_by_eV": {"HSE06": 0.16}, "net_spin_μB": 0, "structure": "One N lies 0.55 Å from a 4-fold site of Si, with 1 O at 1.34 Å and 2 N at 1.44 to 1.45 Å. One O lies 0.81 Å from a 4-fold site of Si, with 2 N at 1.34 to 1.46 Å. A 3-fold site of N is empty, 1.86 Å from the N and 1.56 Å from the O. Those two atoms are 1.34 Å apart."}}, {"method": "HSE06", "charge": 1, "stable_for_fermi_levels_eV": null, "net_spin_μB": 1, "structure": "One O lies between the sites, with 2 N at 1.35 to 1.42 Å. A 4-fold site of Si is empty, 1.28 Å from the O. Its largest moments, in μB, are 0.83 on N, -0.79 on N, 0.44 on N, 0.28 on O and 0.12 on N. With opposed moments it may be a broken-symmetry stand-in, in which case the true spin state and the gaps to other spins may differ.", "energy_eV": {"HSE06": 82.259}, "of_which_Kumagai_Oba_correction_eV": 0.137}, {"method": "HSE06", "charge": 0, "stable_for_fermi_levels_eV": [0.92, 1.43], "net_spin_μB": 2, "structure": "One N lies between the sites, with 1 N at 1.49 Å and 2 Si at 1.73 to 1.77 Å. One O lies 0.82 Å from a 4-fold site of Si, with 1 N at 1.30 Å. A 3-fold site of N is empty, 1.06 Å from the N and 1.84 Å from the O. Those two atoms are 2.86 Å apart. Of the host's other atoms, these have drawn together: Si–N from 3.11 to 1.80 Å. Of the host's other atoms, these have drawn apart: Si–N from 1.73 to 2.60 Å. Its largest moments, in μB, are 0.73 on N, 0.64 on O and 0.35 on N.", "energy_eV": {"HSE06": 82.493}, "of_which_Kumagai_Oba_correction_eV": 0, "nearest_atoms": ["N 0.73 -1.06 0.16", "O -0.83 1.28 -0.34", "N -1.29 1.86 -1.41", "N 1.52 -2.33 0.18", "Si -0.94 -1.49 0.17", "Si 1.81 0.35 0.17", "N -1.51 1.91 1.85"], "next_state_found": {"method": "HSE06", "higher_by_eV": {"HSE06": 0.21}, "net_spin_μB": 2, "structure": "One N lies between the sites, with 1 N at 1.49 Å and 2 Si at 1.72 to 1.77 Å. One O lies between the sites, with 1 N at 1.31 Å. A 4-fold site of Si is empty, 2.76 Å from the N and 2.06 Å from the O. A 3-fold site of N is empty, 1.06 Å from the N and 3.62 Å from the O. The two empty sites are 1.73 Å apart. Those two atoms are 4.58 Å apart. Of the host's other atoms, these have drawn together: Si–N from 3.11 to 1.77 Å. Of the host's other atoms, these have drawn apart: Si–N from 1.73 to 2.58 Å. Its largest moments, in μB, are 0.82 on N, 0.54 on O and 0.39 on N."}}, {"method": "HSE06", "charge": -1, "stable_for_fermi_levels_eV": [1.43, 2.47], "net_spin_μB": 1, "structure": "One N lies between the sites, with 1 N at 1.49 Å and 2 Si at 1.72 to 1.77 Å. One O lies between the sites, with 1 N at 1.30 Å. A 4-fold site of Si is empty, 2.76 Å from the N and 2.08 Å from the O. A 3-fold site of N is empty, 1.06 Å from the N and 3.63 Å from the O. The two empty sites are 1.73 Å apart. Those two atoms are 4.59 Å apart. Of the host's other atoms, these have drawn together: Si–N from 3.11 to 1.76 Å. Of the host's other atoms, these have drawn apart: Si–N from 1.73 to 2.58 Å. Its largest moments, in μB, are 0.53 on O and 0.39 on N.", "energy_eV": {"HSE06": 83.919}, "of_which_Kumagai_Oba_correction_eV": 0.276, "nearest_atoms": ["N 1.56 -1.35 -0.29", "O -2.02 1.30 0.86", "N -0.83 1.57 1.32", "N 2.35 -2.61 -0.28", "Si -0.10 -1.82 -0.30", "Si 2.62 0.06 -0.29", "N -0.41 1.56 -1.81", "N -1.60 -0.90 -0.31", "Si -2.59 -0.97 1.16"], "next_state_found": {"method": "HSE06", "higher_by_eV": {"HSE06": 0.24}, "net_spin_μB": 1, "structure": "One N lies between the sites, with 1 N at 1.49 Å and 2 Si at 1.73 to 1.77 Å. One O lies between the sites, with 1 N at 1.30 Å. A 4-fold site of Si is empty, 2.76 Å from the N and 1.04 Å from the O. A 3-fold site of N is empty, 1.06 Å from the N and 1.78 Å from the O. The two empty sites are 1.73 Å apart. Those two atoms are 2.77 Å apart. Of the host's other atoms, these have drawn together: Si–N from 3.11 to 1.79 Å. Of the host's other atoms, these have drawn apart: Si–N from 1.73 to 2.61 Å. Its largest moments, in μB, are 0.55 on O and 0.31 on N."}}, {"method": "HSE06", "charge": -2, "stable_for_fermi_levels_eV": [2.47, 3.07], "net_spin_μB": 0, "structure": "One N lies between the sites, with 1 N at 1.46 Å and 2 Si at 1.66 to 1.78 Å. One O lies between the sites, with 1 N at 1.41 Å and 1 Si at 1.63 Å. A 4-fold site of Si is empty, 2.97 Å from the N and 1.04 Å from the O. A 3-fold site of N is empty, 1.25 Å from the N and 1.52 Å from the O. The two empty sites are 1.73 Å apart. Those two atoms are 2.53 Å apart. Of the host's other atoms, these have drawn apart: Si–N from 1.73 to 2.43 Å.", "energy_eV": {"HSE06": 86.388}, "of_which_Kumagai_Oba_correction_eV": 1.029, "nearest_atoms": ["N 1.35 -0.96 0.00", "O -1.00 -0.02 0.00", "N -2.41 -0.02 0.00", "N 2.06 -2.24 0.00", "Si -0.23 -1.45 0.00", "Si 2.28 0.55 0.00", "N -0.76 2.09 -1.61", "N -0.76 2.09 1.62"], "next_state_found": {"method": "HSE06", "higher_by_eV": {"HSE06": 0.1}, "net_spin_μB": 0, "structure": "One N lies between the sites, with 1 N at 1.49 Å and 2 Si at 1.72 to 1.76 Å. One O lies between the sites, with 1 N at 1.47 Å and 1 Si at 1.83 Å. A 4-fold site of Si is empty, 2.77 Å from the N and 2.25 Å from the O. A 3-fold site of N is empty, 1.07 Å from the N and 3.76 Å from the O. The two empty sites are 1.73 Å apart. Those two atoms are 4.70 Å apart. Of the host's other atoms, these have drawn together: Si–N from 3.11 to 1.73 Å. Of the host's other atoms, these have drawn apart: Si–N from 1.73 to 2.58 Å."}}, {"method": "HSE06", "charge": -3, "stable_for_fermi_levels_eV": [3.07, 3.42], "net_spin_μB": 1, "structure": "One O lies between the sites, with 1 N at 1.32 Å. A 4-fold site of Si is empty, 1.90 Å from the O. Its largest moments, in μB, are 0.60 on O and 0.28 on N.", "energy_eV": {"HSE06": 89.455}, "of_which_Kumagai_Oba_correction_eV": 2.111, "nearest_atoms": ["O 0.63 0.72 0.00", "N -0.61 1.16 0.00", "N -2.34 -1.41 -0.01", "N 0.22 -1.41 1.63", "N 0.22 -1.41 -1.64"], "next_state_found": {"method": "HSE06", "higher_by_eV": {"HSE06": 0.08}, "net_spin_μB": 1, "structure": "One O lies between the sites, with 1 N at 1.32 Å. A 4-fold site of Si is empty, 2.29 Å from the O. Its largest moments, in μB, are 0.54 on O and 0.35 on N."}}, {"method": "HSE06", "charge": -4, "stable_for_fermi_levels_eV": [3.42, 4.12], "net_spin_μB": 0, "structure": "One Si lies between the sites, with 4 N at 1.58 to 1.79 Å. One O lies between the sites, with 1 N at 1.46 Å and 1 Si at 1.85 Å. A 4-fold site of Si is empty, 2.13 Å from the Si and 5.63 Å from the O. A 4-fold site of Si is empty, 1.09 Å from the Si and 2.63 Å from the O. The two empty sites are 3.00 Å apart. Those two atoms are 3.61 Å apart.", "energy_eV": {"HSE06": 92.88}, "of_which_Kumagai_Oba_correction_eV": 3.474, "nearest_atoms": ["Si -0.05 -0.73 0.00", "O 1.70 2.43 0.00", "N 0.24 2.36 0.00", "N -1.50 -0.11 -0.01", "N 0.89 -0.29 1.46", "N 0.89 -0.29 -1.46", "N 0.09 -2.52 0.00", "Si 2.00 4.25 0.00", "N -2.62 -2.55 1.58", "N -2.63 -2.55 -1.60"], "next_state_found": {"method": "HSE06", "higher_by_eV": {"HSE06": 0.33}, "net_spin_μB": 0, "structure": "One Si lies between the sites, with 4 N at 1.58 to 1.81 Å. One O lies between the sites, with 1 N at 1.51 Å and 1 Si at 1.79 Å. A 4-fold site of Si is empty, 2.14 Å from the Si and 2.44 Å from the O. A 4-fold site of Si is empty, 1.06 Å from the Si and 5.04 Å from the O. The two empty sites are 3.00 Å apart. Those two atoms are 4.10 Å apart."}}, {"method": "HSE06", "charge": -5, "stable_for_fermi_levels_eV": [4.12, 4.25], "net_spin_μB": 1, "structure": "One Si lies between the sites, with 4 N at 1.65 to 1.78 Å. One Si lies between the sites, with 1 O at 1.62 Å and 3 N at 1.75 to 1.76 Å. One O lies between the sites, with 2 Si at 1.62 to 1.78 Å. A 4-fold site of Si is empty, 2.90 Å from the Si, 1.09 Å from the Si and 2.70 Å from the O. A 4-fold site of Si is empty, 1.11 Å from the Si, 4.17 Å from the Si and 5.11 Å from the O. A 4-fold site of Si is empty, 2.18 Å from the Si, 2.48 Å from the Si and 2.53 Å from the O. Of the host's other atoms, these have drawn together: Si–N from 3.11 to 1.81 Å. Of the host's other atoms, these have drawn apart: Si–N from 1.73 to 2.42 Å. Its largest moments, in μB, are 0.73 on N and 0.15 on N.", "energy_eV": {"HSE06": 96.998}, "of_which_Kumagai_Oba_correction_eV": 5.144, "nearest_atoms": ["Si 1.56 0.28 -0.64", "Si -1.06 -0.82 0.67", "O -2.37 0.11 0.56", "N 1.37 1.92 -0.64", "N 2.42 -0.23 0.79", "N -1.69 -2.47 0.74", "N 0.01 -0.57 -0.69", "N -0.36 -0.40 2.22", "N 3.95 1.85 -0.68", "N 2.36 -0.24 -2.13", "Si -2.74 1.84 0.71", "N 1.22 -2.69 0.80", "N -1.33 1.70 -2.26", "N -1.08 2.17 1.02", "Si -1.09 3.97 0.81"], "next_state_found": {"method": "HSE06", "higher_by_eV": {"HSE06": 0.33}, "net_spin_μB": 1, "structure": "One Si lies between the sites, with 1 O at 1.62 Å and 3 N at 1.69 to 1.75 Å. One O lies between the sites, with 2 Si at 1.62 to 1.77 Å. A 4-fold site of Si is empty, 2.56 Å from the Si and 2.60 Å from the O. A 4-fold site of Si is empty, 1.09 Å from the Si and 2.71 Å from the O. The two empty sites are 3.05 Å apart. Those two atoms are 1.62 Å apart. Of the host's other atoms, these have drawn together: Si–N from 3.11 to 1.78 Å. Of the host's other atoms, these have drawn apart: Si–N from 1.73 to 2.52 Å. Its largest moments, in μB, are 0.69 on N and 0.18 on N."}}, {"method": "HSE06", "charge": -6, "stable_for_fermi_levels_eV": [4.25, 5.78], "net_spin_μB": 0, "structure": "One Si lies between the sites, with 4 N at 1.58 to 1.81 Å. One Si lies between the sites, with 1 O at 1.62 Å and 3 N at 1.73 to 1.76 Å. One O lies between the sites, with 2 Si at 1.62 to 1.78 Å. A 4-fold site of Si is empty, 2.92 Å from the Si, 1.09 Å from the Si and 2.71 Å from the O. A 4-fold site of Si is empty, 1.11 Å from the Si, 4.17 Å from the Si and 5.13 Å from the O. A 4-fold site of Si is empty, 2.12 Å from the Si, 2.48 Å from the Si and 2.55 Å from the O. Of the host's other atoms, these have drawn together: Si–N from 3.11 to 1.79 Å. Of the host's other atoms, these have drawn apart: Si–N from 1.73 to 2.47 Å.", "energy_eV": {"HSE06": 101.25}, "of_which_Kumagai_Oba_correction_eV": 7.581, "nearest_atoms": ["Si 1.53 0.34 -0.64", "Si -1.05 -0.83 0.66", "O -2.38 0.09 0.57", "N 1.24 1.90 -0.63", "N 0.00 -0.62 -0.69", "N -1.69 -2.48 0.75", "N -0.35 -0.41 2.22", "N 2.41 -0.24 0.79", "Si -2.74 1.82 0.72", "N 2.36 -0.25 -2.13", "N 4.09 1.79 -0.69", "N 1.24 -2.71 0.81", "N -1.36 1.67 -2.28", "N -1.10 2.17 1.06", "Si -1.08 3.94 0.81"], "next_state_found": {"method": "HSE06", "higher_by_eV": {"HSE06": 0.2}, "net_spin_μB": 0, "structure": "One Si lies between the sites, with 3 N at 1.62 to 1.79 Å and 1 O at 1.64 Å. One O lies between the sites, with 2 Si at 1.64 to 1.73 Å. A 4-fold site of Si is empty, 2.50 Å from the Si and 2.72 Å from the O. A 4-fold site of Si is empty, 1.11 Å from the Si and 2.74 Å from the O. The two empty sites are 3.05 Å apart. Those two atoms are 1.64 Å apart. Of the host's other atoms, these have drawn together: Si–N from 3.11 to 1.77 Å. Of the host's other atoms, these have drawn apart: Si–N from 1.73 to 2.54 Å."}}], "search": {"charges_tried": [-8, -7, -6, -5, -4, -3, -2, -1, 0, 1, 2, 3, 4], "r2SCAN_relaxations_in_the_small_cell": 922, "r2SCAN_relaxations_in_the_main_cell": 102, "HSE06_relaxations": 61}, "host_crystal": {"lattice": "relaxed in r²SCAN", "primitive_cell_Å": ["0.0000 0.0000 -2.9056", "3.8027 -6.5865 0.0000", "-7.6055 0.0000 0.0000"], "atoms_Å": ["Si -4.0126 -3.9121 -2.1792", "Si 0.2099 -2.6744 -0.7264", "Si 1.3817 -5.4311 -0.7264", "Si -5.1844 -1.1554 -2.1792", "Si -2.2112 -1.5190 -2.1792", "Si -1.5916 -5.0676 -0.7264", "N -3.8027 -2.1955 -2.1792", "N 0.0000 -4.3910 -0.7264", "N -2.4278 -4.6168 -2.1792", "N -1.3750 -1.9697 -0.7264", "N -4.8211 -4.4109 -0.7264", "N 1.0184 -2.1756 -2.1792", "N 1.4094 -6.3806 -2.1792", "N -5.2121 -0.2059 -0.7264"], "static_permittivity_in_r2SCAN_xx_yy_zz": [7.7, 7.7, 7.7], "supercells": {"small": {"atoms": 84, "nearest_image_Å": 9.6}, "main": {"atoms": 168, "nearest_image_Å": 13.2, "matrix": [[0, 2, 1], [0, 1, -1], [-4, -1, 0]], "k_point": [0.105, -0.188, -0.292]}, "large": {"atoms": 336, "nearest_image_Å": 16.3}}}, "notes_on_the_results": {"notes_with_values_in_HSE06_unless_they_name_another_method": ["v_Si–O_i(+2) is metastable: in r²SCAN the same atoms are 5.52 eV lower as another defect, which isn't counted and wasn't itself searched. There: One N lies 0.70 Å from a 4-fold site of Si, with 3 N at 1.35 to 1.36 Å. One O lies on a 3-fold site of N, with 2 Si at 1.64 to 1.65 Å. Those two atoms are 2.63 Å apart.", "v_Si–O_i(0) is metastable: in r²SCAN the same atoms are 4.67 eV lower as another defect, which isn't counted and wasn't itself searched. There: One N lies on a 4-fold site of Si, with 3 N at 1.49 to 1.52 Å. One O lies 0.46 Å from a 3-fold site of N, with 2 Si at 1.61 to 1.62 Å. Those two atoms are 2.46 Å apart.", "v_Si–O_i(-1) is metastable: in r²SCAN the same atoms are 3.39 eV lower as another defect, which isn't counted and wasn't itself searched. There: One N lies 0.64 Å from a 4-fold site of Si, with 2 N at 1.42 to 1.46 Å. One O lies 0.46 Å from a 3-fold site of N, with 2 Si at 1.59 to 1.61 Å. Those two atoms are 2.39 Å apart. Its largest moments, in μB, are 0.69 on N and 0.10 on N.", "v_Si–O_i(-2) is metastable: in r²SCAN the same atoms are 2.25 eV lower as another defect, which isn't counted and wasn't itself searched. There: One N lies between the sites, with 1 N at 1.25 Å and 1 Si at 2.00 Å. One O lies 0.33 Å from a 3-fold site of N, with 2 Si at 1.61 to 1.66 Å. A 4-fold site of Si is empty, 1.96 Å from the N and 1.98 Å from the O. Those two atoms are 2.24 Å apart.", "v_Si–O_i(-4) has a charge correction of 3.5 eV, so its energy is less sure.", "v_Si–O_i(-4) fits a point charge poorly, so its correction may be off by 0.2 eV, by a rough estimate.", "v_Si–O_i(-5) has more of the host's atoms off their sites than at -4, so its further carriers may be held by the rearranged host as much as by the defect.", "v_Si–O_i(-5) has a charge correction of 5.1 eV, so its energy is less sure.", "v_Si–O_i(-5) fits a point charge poorly, so its correction may be off by 0.3 eV, by a rough estimate.", "v_Si–O_i(-6) has more of the host's atoms off their sites than at -4, so its further carriers may be held by the rearranged host as much as by the defect.", "v_Si–O_i(-6) has a charge correction of 7.6 eV, so its energy is less sure.", "v_Si–O_i(-6) fits a point charge poorly, so its correction may be off by 0.3 eV, by a rough estimate.", "In r²SCAN, at some Fermi levels, the atoms of v_Si–O_i are lower as another defect of charge +2, which isn't counted. There: One N lies 0.70 Å from a 4-fold site of Si, with 3 N at 1.35 to 1.36 Å. One O lies on a 3-fold site of N, with 2 Si at 1.64 to 1.65 Å. Those two atoms are 2.63 Å apart.", "v_Si(-4) has a charge correction of 3.8 eV, so its energy is less sure.", "In r²SCAN, at some Fermi levels, the atoms of v_Si are lower as another defect of charge +2, which isn't counted. There: One N lies 0.34 Å from a 4-fold site of Si, with 2 N at 1.38 Å. A 3-fold site of N is empty, 1.83 Å from the N.", "v_Si(+1) has a state in which atoms of the host have joined or left their sites to take the further holes, which isn't counted. It would lie under the less positive charges for a Fermi level below 1.04 eV.", "v_Si(+2) has a state in which atoms of the host have joined or left their sites to take the further holes, which isn't counted. It would lie under the less positive charges for a Fermi level below 1.16 eV.", "O_i(-2) has more of the host's atoms off their sites than at 0, so its further carriers may be held by the rearranged host as much as by the defect."]}, "run_times": ["search of many r²SCAN relaxations, four at a time, in the small cell, 20 runs (83 to 85 atoms): 618 to 2,447 s each on 16 vCPUs (AMD EPYC, Intel Xeon).", "r²SCAN relaxation, in the main cell, 103 runs: 39 to 372 s each on 8 vCPUs (AMD EPYC, Intel Xeon).", "HSE06 band edges, in the primitive cell (14 atoms): 13 s on 32 vCPUs (AMD EPYC).", "r²SCAN band edges, in the primitive cell, 2 runs (14 atoms): 4 to 16 s each on 32 vCPUs (AMD EPYC).", "HSE06 relaxation, in the main cell, 62 runs: 5 to 33 s each on one H100.", "r²SCAN relaxation, in the large cell: 35 s on 32 vCPUs (AMD EPYC).", "r²SCAN relaxation, in the large cell, 9 runs: 6 to 8 s each on one H100.", "PBE0 relaxation, in the main cell, 10 runs: 5 to 8 s each on one H100.", "PBE0 band edges, in the primitive cell (14 atoms): 11 s on 32 vCPUs (AMD EPYC)."]}